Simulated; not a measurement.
{"formula": "Rh6AuIn5", "space_group": "Cmmm", "property": "Bader charges", "method": {"name": "r²SCAN, with Bader's analysis of the density", "program": "our DFT code", "known_error": "In our tests on over 100 crystals, our DFT code's and VASP's mean charges of an element differed by 0.01 e in the median, and by about 0.3 e at most, in perchlorates, where our DFT code's match a calculation with all the electrons."}, "notes": ["Sites are numbered by element in the order of the structure's list, and are given only where an element's atoms differ by 0.05 e or more.", "A Bader charge is not an oxidation state: in a salt it's usually smaller, and in an alloy it also counts how the atoms share the space.", "Our own script averages the atoms' charges, and gives any maximum of the density on a bond between two like atoms of a non-metal or metalloid to those atoms.", "Electrons between the atoms, as in an electride, count as an atom's unless the density has a maximum there.", "The values leave out spin–orbit coupling."], "structure": {"cell": {"a": 4.513, "b": 13.546, "c": 6.394}, "sites": [["Rh", "4k", 0, 0, 0.2581], ["Rh", "8n", 0, 0.3304, 0.2498], ["Au", "2b", 0.5, 0, 0], ["In", "2c", 0.5, 0, 0.5], ["In", "4i", 0, 0.1613, 0], ["In", "4j", 0, 0.1669, 0.5]], "relaxed_in": "r²SCAN", "starting_structure": "a calculated one from the Alexandria database"}, "values": {"mean_charges_e": {"Rh": -0.54, "Au": -0.38, "In": 0.73}, "charges_of_unlike_sites_e": {"Rh1": -0.5, "Rh2": -0.57}, "mean_basin_volumes_Å3": {"Rh": 17.4, "Au": 18.1, "In": 14.6}}, "ground_state": {"method": "r²SCAN", "program": "our DFT code", "energy_above_hull_meV_per_atom": 0, "magnetic_order": "none"}, "run_times": {"this_property": ["Our DFT code, r²SCAN single point with Bader charges (12 atoms, 480 k-points): 17 s on 16 vCPUs (AMD EPYC)."]}}